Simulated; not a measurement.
{"formula": "AuTeCl8", "space_group": "P-1", "property": "electric field gradients and quadrupole couplings", "method": {"name": "r²SCAN+rVV10", "program": "dft", "known_error": "These runs use's own PAW data, which differ from the ground state's."}, "notes": ["The gradients are for atoms at rest. Vzz is the tensor's principal value of largest size. A coupling is the size of eQVzz/h, for the isotope's tabulated quadrupole moment Q (Stone, IAEA, INDC(NDS)-0833, 2021). A site's number counts its element's sites in the structure's order.", "Spin–orbit coupling is left out, which can move the gradients at and beside Au and Te. In our tests it moved some heavy elements' by next to nothing, and Bi's in Bi₂Se₃ by over half."], "caution": "The crystal's structure or ground state is in some doubt; see the notes after the results.", "values": {"sites": {"Au": {"Vzz_1e21_V_per_m2": -3.39, "asymmetry": 0.56, "Vzz_axis": "towards a neighbouring Cl", "isotope": "197Au", "quadrupole_coupling_size_MHz": 44.8, "highest_NQR_line_MHz": 23.6}, "Te": {"Vzz_1e21_V_per_m2": -22.7, "asymmetry": 0.09}, "Cl1": {"Vzz_1e21_V_per_m2": 26.6, "asymmetry": 0.35, "isotope": "35Cl", "quadrupole_coupling_size_MHz": 52.5, "highest_NQR_line_MHz": 26.8}, "Cl2": {"Vzz_1e21_V_per_m2": 53.5, "asymmetry": 0.01, "isotope": "35Cl", "quadrupole_coupling_size_MHz": 106, "highest_NQR_line_MHz": 52.9}, "Cl3": {"Vzz_1e21_V_per_m2": 25.8, "asymmetry": 0.46, "isotope": "35Cl", "quadrupole_coupling_size_MHz": 50.9, "highest_NQR_line_MHz": 26.3}, "Cl4": {"Vzz_1e21_V_per_m2": 23.7, "asymmetry": 0.29, "isotope": "35Cl", "quadrupole_coupling_size_MHz": 46.8, "highest_NQR_line_MHz": 23.7}, "Cl5": {"Vzz_1e21_V_per_m2": 31.5, "asymmetry": 0.24, "isotope": "35Cl", "quadrupole_coupling_size_MHz": 62.3, "highest_NQR_line_MHz": 31.4}, "Cl6": {"Vzz_1e21_V_per_m2": 26.8, "asymmetry": 0.03, "isotope": "35Cl", "quadrupole_coupling_size_MHz": 53.0, "highest_NQR_line_MHz": 26.5}, "Cl7": {"Vzz_1e21_V_per_m2": 26.8, "asymmetry": 0.06, "isotope": "35Cl", "quadrupole_coupling_size_MHz": 52.9, "highest_NQR_line_MHz": 26.5}, "Cl8": {"Vzz_1e21_V_per_m2": 27.5, "asymmetry": 0.06, "isotope": "35Cl", "quadrupole_coupling_size_MHz": 54.4, "highest_NQR_line_MHz": 27.2}}}, "structure": {"cell": {"a": 7.444, "b": 8.474, "c": 9.324, "alpha": 86.26, "beta": 72.26, "gamma": 83.6}, "sites": [["Au", "2i", -0.0013, 0.391, 0.1911], ["Te", "2i", 0.3895, 0.2398, 0.7748], ["Cl", "2i", 0.0765, 0.3884, 0.662], ["Cl", "2i", 0.0804, 0.0827, 0.4364], ["Cl", "2i", 0.0748, 0.1678, 0.0467], ["Cl", "2i", 0.2909, 0.577, 0.857], ["Cl", "2i", 0.2821, 0.3496, 0.2407], ["Cl", "2i", 0.3675, 0.9831, 0.7088], ["Cl", "2i", 0.3733, 0.8261, 0.1101], ["Cl", "2i", 0.3977, 0.6908, 0.4561]], "relaxed_in": "r²SCAN+rVV10", "starting_structure": "a guess, made by putting other elements into another crystal's structure, and relaxing or resizing it with learned potentials"}, "ground_state": {"method": "r²SCAN+rVV10", "program": "dft", "energy_above_hull_meV_per_atom": 5, "magnetic_order": "none"}, "notes_on_the_results": {"notes": ["By Löwdin's projections in the DFT code, Au's d orbitals hold 9.24 electrons, and dxy + dx²−y² − (dxz + dyz)/2 − dz² is +0.30, with z along the axis of Vzz. These counts move charge from anions to cations, so they compare only between sites with like neighbours, and to about 0.03 electron. A positive imbalance makes Vzz more positive, but uneven p orbitals, which aren't counted, often outweigh it.", "The gradient at Au is less sure than the known error says. Those of linear gold(I) were 11 to 38% too small, and those of square-planar gold(III) up to 1.9 mm/s off, most of all where the measured one is near zero.", "The remaining notes are on the crystal's structure and ground state.", "In our tests on crystals of molecules, so narrow a gap in r²SCAN+rVV10 was typically 25 to 40% narrower than HSE06's."]}, "run_times": {"this_property": ["r²SCAN+rVV10 single point with electric field gradients (20 atoms, 72 k-points): 2.1 min on 4 vCPUs (Intel Xeon).", "r²SCAN+rVV10 single point (20 atoms, 72 k-points): 32 s on 16 vCPUs (Intel Xeon).", "Together these used 17 vCPU-minutes."]}}